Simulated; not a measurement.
{"material": "ZrO2 with Zn on 3.12% of the cation sites and compensating vacancies on 1.56% of the O sites, as a (111) film at 0% biaxial strain", "series": ["ZrO2 with 1 X on cation sites and 1 anion vacancy, in a cell of 32 formula units, as a (111) film at 0% strain: the element X changes", "ZrO2 with 1 Zn on cation sites and 1 anion vacancy, in a cell of 32 formula units, as a (111) film: the strain changes"], "method": "Plane-wave PAW DFT in our DFT code, with static nuclei, in a neutral periodic cell of 32 formula units, Zr31ZnO63. Structures were searched with the learned potential PET-MAD, which also proposed the steps, and relaxed on r²SCAN+rVV10's forces at the k-point (¼, ¼, ¼). Values in r²SCAN, PBEsol and LDA are each relaxed again in that functional, on its own lattice, and HSE06's are single points on the r²SCAN+rVV10 structures. Energies, gaps and charges are taken on four k-points that include Γ, after a search for lower electronic states, which also tries spin in the main method, and in the others if the gap is narrow. A gap is between the last filled and the first empty level there, a defect's included. The smooth cutoff is centred at 570 eV, or 510 eV in HSE06. The film is a bulk cell with no surfaces, whose plane is held at this strain from the same composition's stress-free polar phase (positive is tensile). It can stretch and shear out of that plane. The polar phase's long axis is a, its polar and spacer layers alternate along b, and its polar axis is c. Space groups are those of the pure oxides. Each phase was tested for a plateau by relaxing its atoms further, towards 0.001 eV/Å, and then its cell if they moved, and any fall of over 0.5 meV per formula unit was kept. The cations are in one fixed quasi-random arrangement. Coordinations are Hoppe's effective ones, with their weighted bond lengths. PET-MAD tried each compensating vacancy or guest anion on each site in turn, separately in each stress-free phase. The search for the tetragonal phase leans against forms in which Hf and Zr lose their eighth bond, and of two searches for a sevenfold phase, one that keeps it whole is preferred to one that half collapses. Each rival phase is clamped to the same plane, in the lowest of the orientations that fit it best. The polar phase has the film's named orientation, and is listed again in its own lowest one, which is the fair match for its rivals. Lattices are in the first one's axes. The orientations that are tried follow the pure phase's shape and symmetry, so with dopants or vacancies an untried one can lie lower. Only a second search, over more orientations, found the monoclinic phase. The first search's cell relaxed to a structure nearer to the polar phase, and ended 18.4 meV per formula unit lower in r²SCAN+rVV10. The other methods keep the main one's orientations, which needn't be their lowest, as the functionals differ in how far they favour a denser one. A phase that wasn't found may last in an orientation that fits less well. Two cells' levels are lined up by the mean electrostatic potential at their O atoms. There is no vibrational, surface or interface energy.", "known_errors": ["The checks against measurements give mean differences, for r²SCAN+rVV10 unless another method is named. Our marks were set beforehand. A value's is in brackets, and changes between compositions or stresses have to be within 50% of their size, with 80% going the right way.", "The polar phase's lattice constants, against measured ones of HfO2 with Ce, Y or Zr and of ZrO2: 0.6% off on 16 values (mark 1%). This met our marks.", "The HSE06 gap, against a film of Hf0.5Zr0.5O2: 6% too high on 1 value (mark 10%). This met our marks.", "The tetragonal phase's energy over the monoclinic's at 0 K, against the heats of that change in hot HfO2 and ZrO2: 28% too high on 2 values (mark 30%); the change is 98% off. This missed our marks.", "Whether the dopants with which one lab found a high remanent polarisation (Y, La, Sr, Ba, Nd, Sm and Er) favour polar over monoclinic HfO2, at 6.25%, more than those with a low one (Al, Ga, In, Mg, Co and Ni): 42 of 42 pairs go the right way. This met our marks. The order within either group wasn't tested.", "Which way HfO2's phases move with more Y, Sr, Ba, Mg or Ce, against experiment: 5 of 6 go the right way. This met our marks. The wrong one is Mg's.", "Other dopants weren't checked, nor the effects of vacancies or strain.", "VASP's r²SCAN+rVV10 differs by 6% on 23 energies (of 36 meV per formula unit on average).", "In undoped crystals, on 33 energies (of 47 meV per formula unit on average), the differences from the RPA are 6% for r²SCAN+rVV10, 33% for r²SCAN, 13% for PBEsol, 35% for LDA and 50% for HSE06.", "A doped cell's stress-free phases are searched twice, the second time harder. So a lower form may remain.", "Another quasi-random arrangement of the dopants changed 84 energies between phases by 24% on average, and 28 meV per formula unit at most."], "energy_over_the_polar_phase_meV_per_formula_unit": {"monoclinic (P2₁/c)": {"r²SCAN+rVV10": 51.6, "r²SCAN": 52.3, "PBEsol": 46.4, "LDA": 50.8, "HSE06": 58.0, "methods_agree_on_the_sign": "yes"}, "antipolar orthorhombic (Pbca)": {"r²SCAN+rVV10": -7.8, "r²SCAN": -3.5, "PBEsol": -5.2, "LDA": -7.4, "HSE06": -0.9, "methods_agree_on_the_sign": "too close to tell"}, "tetragonal (P4₂/nmc)": {"r²SCAN+rVV10": 13.2, "r²SCAN": 17.2, "PBEsol": 13.0, "LDA": -2.5, "HSE06": 18.6, "methods_agree_on_the_sign": "no"}, "best-oriented polar": {"r²SCAN+rVV10": 0.0, "r²SCAN": 0.0, "PBEsol": 0.0, "LDA": 0.0, "HSE06": 0.0, "methods_agree_on_the_sign": "too close to tell"}}, "lowest_of_these": {"r²SCAN+rVV10": "antipolar", "r²SCAN": "antipolar", "PBEsol": "antipolar", "LDA": "antipolar", "HSE06": "antipolar or polar or best-oriented polar (within 2 meV)"}, "changes": {"from": "ZrO2 with Zn on 3.12% of the cation sites and compensating vacancies on 1.56% of the O sites, stress-free", "the monoclinic (P2₁/c) phase's energy over that of the polar phase in the film's named orientation, in meV per formula unit": {"r²SCAN+rVV10": 86.3, "r²SCAN": 102.4, "PBEsol": 98.3, "LDA": 89.9, "HSE06": 120.8, "methods_agree_on_the_sign": "yes"}, "the antipolar orthorhombic (Pbca) phase's energy over that of the polar phase in the film's named orientation, in meV per formula unit": {"r²SCAN+rVV10": 1.5, "r²SCAN": 1.8, "PBEsol": 1.4, "LDA": 1.1, "HSE06": 1.9, "methods_agree_on_the_sign": "too close to tell"}, "the tetragonal (P4₂/nmc) phase's energy over that of the polar phase in the film's named orientation, in meV per formula unit": {"r²SCAN+rVV10": 0.9, "r²SCAN": 0.6, "PBEsol": 1.0, "LDA": 2.3, "HSE06": 0.8, "methods_agree_on_the_sign": "too close to tell"}, "the polar phase's gap, in eV": {"r²SCAN+rVV10": 0.0, "r²SCAN": 0.0, "PBEsol": 0.01, "LDA": 0.0, "HSE06": 0.0, "methods_agree_on_the_sign": "too close to tell"}, "the polar phase's last filled and first empty levels, in eV": {"HSE06": [0.0, 0.0]}}, "phases": {"polar orthorhombic (Pca2₁)": {"search": "PET-MAD relaxed 17 starts, of which 17 kept this phase, and r²SCAN+rVV10 refined 1.", "r²SCAN+rVV10": {"a_b_c_A": [5.27, 5.062, 5.092], "angles_deg": [90.0, 90.0, 89.9], "volume_per_cation_site_A3": 33.96, "by_element": {"Zn": {"coordination": 5.0, "bond_A": 2.084, "bader_charge_e": 1.36}, "Zr": {"coordination": 6.7, "bond_A": 2.143, "bader_charge_e": 2.69}, "O": {"coordination": 3.4, "bond_A": 2.141, "bader_charge_e": -1.34}}, "mean_anion_shifts_from_fluorite_A": {"tetragonal_along_a": 0.351, "polar_along_c": 0.271, "antipolar_along_c": 0.271}, "mean_stress_in_the_plane_GPa": 0.4, "rms_shift_from_the_pure_phase_A": 0.09}, "r²SCAN": {"a_b_c_A": [5.287, 5.072, 5.107], "angles_deg": [90.0, 89.9, 89.9]}, "PBEsol": {"a_b_c_A": [5.257, 5.051, 5.08], "angles_deg": [90.0, 90.0, 89.9]}, "LDA": {"a_b_c_A": [5.212, 5.017, 5.04], "angles_deg": [90.0, 90.0, 89.9]}, "gap_eV": {"r²SCAN+rVV10": 3.86, "r²SCAN": 3.93, "PBEsol": 3.48, "LDA": 3.44, "HSE06": 5.04}, "lowest_sites_found": [{"what": "anion vacancy", "bonded_sites": ["Zn", "Zr", "Zr"], "nearest_dopant_A": 2.0}]}, "monoclinic (P2₁/c)": {"search": "PET-MAD relaxed 30 starts, of which 24 kept this phase, and r²SCAN+rVV10 refined 8.", "r²SCAN+rVV10": {"a_b_c_A": [5.072, 5.288, 4.947], "angles_deg": [89.0, 94.0, 89.6], "volume_per_cation_site_A3": 33.08, "by_element": {"Zn": {"coordination": 5.2, "bond_A": 2.081, "bader_charge_e": 1.37}, "Zr": {"coordination": 6.6, "bond_A": 2.127, "bader_charge_e": 2.67}, "O": {"coordination": 3.3, "bond_A": 2.122, "bader_charge_e": -1.34}}, "mean_stress_in_the_plane_GPa": -7.1}, "r²SCAN": {"a_b_c_A": [5.094, 5.301, 4.955], "angles_deg": [89.1, 94.0, 89.5]}, "PBEsol": {"a_b_c_A": [5.062, 5.282, 4.929], "angles_deg": [89.0, 94.0, 89.5]}, "LDA": {"a_b_c_A": [5.009, 5.244, 4.898], "angles_deg": [89.0, 94.0, 89.6]}, "gap_eV": {"r²SCAN+rVV10": 3.91, "r²SCAN": 4.02, "PBEsol": 3.53, "LDA": 3.44, "HSE06": 5.1}, "last_filled_and_first_empty_levels'_shifts_from_the_polar_phase_eV": {"HSE06": [-0.15, -0.09]}, "lowest_sites_found": [{"what": "anion vacancy", "bonded_sites": ["Zn", "Zr", "Zr"], "nearest_dopant_A": 2.1}]}, "antipolar orthorhombic (Pbca)": {"search": "PET-MAD relaxed 22 starts, of which 22 kept this phase, and r²SCAN+rVV10 refined 3.", "r²SCAN+rVV10": {"a_b_c_A": [5.265, 5.043, 5.094], "angles_deg": [90.2, 90.0, 90.1], "volume_per_cation_site_A3": 33.82, "by_element": {"Zn": {"coordination": 5.9, "bond_A": 2.15, "bader_charge_e": 1.37}, "Zr": {"coordination": 6.8, "bond_A": 2.149, "bader_charge_e": 2.69}, "O": {"coordination": 3.4, "bond_A": 2.147, "bader_charge_e": -1.34}}, "mean_stress_in_the_plane_GPa": 1.7}, "r²SCAN": {"a_b_c_A": [5.278, 5.056, 5.108], "angles_deg": [90.2, 90.0, 90.2]}, "PBEsol": {"a_b_c_A": [5.253, 5.033, 5.082], "angles_deg": [90.2, 90.0, 90.1]}, "LDA": {"a_b_c_A": [5.212, 4.998, 5.041], "angles_deg": [90.2, 89.9, 90.1]}, "gap_eV": {"r²SCAN+rVV10": 3.93, "r²SCAN": 4.0, "PBEsol": 3.52, "LDA": 3.48, "HSE06": 5.1}, "last_filled_and_first_empty_levels'_shifts_from_the_polar_phase_eV": {"HSE06": [-0.11, -0.05]}, "lowest_sites_found": [{"what": "anion vacancy", "bonded_sites": ["Zn", "Zr", "Zr"], "nearest_dopant_A": 2.0}]}, "tetragonal (P4₂/nmc)": {"search": "PET-MAD relaxed 19 starts, of which 19 kept this phase, and r²SCAN+rVV10 refined 3.", "r²SCAN+rVV10": {"a_b_c_A": [5.202, 5.084, 5.086], "angles_deg": [89.8, 90.8, 90.4], "volume_per_cation_site_A3": 33.62, "by_element": {"Zn": {"coordination": 3.7, "bond_A": 1.978, "bader_charge_e": 1.36}, "Zr": {"coordination": 6.6, "bond_A": 2.152, "bader_charge_e": 2.69}, "O": {"coordination": 3.3, "bond_A": 2.148, "bader_charge_e": -1.35}}, "mean_stress_in_the_plane_GPa": 0.5, "rms_shift_from_the_pure_phase_A": 0.11, "share_of_Hf_and_Zr_with_eight_bonds_of_those_that_vacancies_allow": 1}, "r²SCAN": {"a_b_c_A": [5.224, 5.095, 5.097], "angles_deg": [89.9, 90.8, 90.4]}, "PBEsol": {"a_b_c_A": [5.183, 5.073, 5.074], "angles_deg": [89.8, 90.9, 90.5]}, "LDA": {"a_b_c_A": [5.123, 5.037, 5.037], "angles_deg": [89.8, 91.0, 90.7]}, "gap_eV": {"r²SCAN+rVV10": 4.39, "r²SCAN": 4.43, "PBEsol": 3.95, "LDA": 3.91, "HSE06": 5.57}, "last_filled_and_first_empty_levels'_shifts_from_the_polar_phase_eV": {"HSE06": [-0.2, 0.33]}, "lowest_sites_found": [{"what": "anion vacancy", "bonded_sites": ["Zn", "Zr", "Zr", "Zr"], "nearest_dopant_A": 2.1}]}, "best-oriented polar": {"search": "PET-MAD relaxed 22 starts, of which 22 kept this phase, and r²SCAN+rVV10 refined 3.", "r²SCAN+rVV10": {"a_b_c_A": [5.27, 5.062, 5.092], "angles_deg": [90.0, 90.0, 89.9], "volume_per_cation_site_A3": 33.96, "by_element": {"Zn": {"coordination": 5.0, "bond_A": 2.084, "bader_charge_e": 1.36}, "Zr": {"coordination": 6.7, "bond_A": 2.143, "bader_charge_e": 2.69}, "O": {"coordination": 3.4, "bond_A": 2.141, "bader_charge_e": -1.34}}, "mean_stress_in_the_plane_GPa": 0.4}, "r²SCAN": {"a_b_c_A": [5.287, 5.072, 5.107], "angles_deg": [90.0, 89.9, 89.9]}, "PBEsol": {"a_b_c_A": [5.257, 5.051, 5.08], "angles_deg": [90.0, 90.0, 89.9]}, "LDA": {"a_b_c_A": [5.212, 5.017, 5.04], "angles_deg": [90.0, 90.0, 89.9]}, "gap_eV": {"r²SCAN+rVV10": 3.86, "r²SCAN": 3.93, "PBEsol": 3.48, "LDA": 3.44, "HSE06": 5.04}, "last_filled_and_first_empty_levels'_shifts_from_the_polar_phase_eV": {"HSE06": [0.0, 0.0]}}, "non-polar orthorhombic (Pbcn)": {"not_found": "It wasn't found without stress, so it wasn't tried as a film."}}, "r²SCAN+rVV10_structure_of_the_polar_phase": {"cell_A": [[10.54, 0.006, -0.005], [0.013, 10.123, -0.005], [0.013, 0.006, 10.184]], "fractional_positions": {"Zn": "0.0342 0.0226 0.0212", "Zr": "0.0162 0.0082 0.4966; 0.9867 0.2391 0.2453; 0.9851 0.2389 0.7508; 0.0143 0.5122 0.0010; 0.0162 0.5038 0.4964; 0.9852 0.7430 0.2515; 0.9897 0.7351 0.7339; 0.2348 0.0091 0.2513; 0.2275 0.0093 0.7548; 0.2645 0.2420 0.9982; 0.2653 0.2401 0.5003; 0.2343 0.5096 0.2481; 0.2342 0.5066 0.7511; 0.2616 0.7467 0.9983; 0.2666 0.7427 0.5002; 0.5159 0.0102 0.9987; 0.5166 0.0095 0.4988; 0.4849 0.2417 0.2499; 0.4840 0.2398 0.7475; 0.5097 0.5053 0.0009; 0.5156 0.5078 0.5015; 0.4825 0.7416 0.2511; 0.4825 0.7429 0.7497; 0.7389 0.0106 0.2441; 0.7369 0.0107 0.7468; 0.7679 0.2396 0.9968; 0.7670 0.2407 0.4977; 0.7357 0.5036 0.2522; 0.7349 0.5075 0.7537; 0.7473 0.7378 0.0110; 0.7633 0.7418 0.5005", "O": "0.1416 0.1514 0.1326; 0.1165 0.1457 0.3777; 0.1336 0.1415 0.6257; 0.1204 0.1548 0.8754; 0.0657 0.4130 0.1787; 0.1843 0.4087 0.4279; 0.0677 0.4086 0.6775; 0.1842 0.4153 0.9329; 0.1322 0.6485 0.1241; 0.1163 0.6435 0.3752; 0.1346 0.6420 0.6227; 0.1100 0.6460 0.8725; 0.0678 0.9117 0.1966; 0.1868 0.9115 0.4344; 0.0644 0.9085 0.6775; 0.1622 0.9051 0.9286; 0.3877 0.1069 0.1246; 0.3671 0.1068 0.3755; 0.3840 0.1055 0.6250; 0.3651 0.1042 0.8756; 0.3196 0.3439 0.1790; 0.4344 0.3397 0.4318; 0.3170 0.3407 0.6798; 0.4328 0.3399 0.9266; 0.3821 0.6080 0.1256; 0.3656 0.6063 0.3757; 0.3847 0.6067 0.6259; 0.3610 0.6090 0.8760; 0.3185 0.8433 0.1770; 0.4337 0.8414 0.4289; 0.3141 0.8402 0.6829; 0.4305 0.8443 0.9283; 0.6362 0.1429 0.1231; 0.6178 0.1427 0.3726; 0.6340 0.1449 0.6230; 0.6137 0.1430 0.8740; 0.5672 0.4076 0.1796; 0.6827 0.4083 0.4295; 0.5681 0.4105 0.6824; 0.6842 0.4138 0.9320; 0.6290 0.6389 0.1305; 0.6148 0.6436 0.3778; 0.6361 0.6432 0.6292; 0.6081 0.6430 0.8797; 0.5730 0.9030 0.1721; 0.6848 0.9087 0.4253; 0.5677 0.9085 0.6771; 0.6936 0.9089 0.9271; 0.8880 0.1073 0.1179; 0.8679 0.1051 0.3707; 0.8846 0.1068 0.6201; 0.8603 0.1148 0.8663; 0.8179 0.3385 0.1785; 0.9326 0.3399 0.4254; 0.8161 0.3431 0.6758; 0.9287 0.3533 0.9219; 0.8794 0.6055 0.1250; 0.8643 0.6063 0.3759; 0.8851 0.6023 0.6246; 0.8650 0.6411 0.8774; 0.8222 0.8425 0.1707; 0.9337 0.8372 0.4338; 0.8209 0.8413 0.6818"}}, "run_times": ["one phase's search with PET-MAD, and its r²SCAN+rVV10 relaxations in our DFT code, 10 runs (95 atoms): 318 to 1,522 s each on 8 vCPUs (AMD EPYC).", "tighter r²SCAN+rVV10 relaxations of the phases in our DFT code, 6 runs (95 atoms): 47 to 67 s each on 8 vCPUs (AMD EPYC, AMD EPYC 9755).", "one phase's r²SCAN+rVV10 relaxations in our DFT code as a clamped film, with starts and steps from PET-MAD, 6 runs (95 atoms): 108 to 969 s each on 8 vCPUs (AMD EPYC, AMD EPYC 9755, Intel Xeon).", "r²SCAN+rVV10 single points in our DFT code, with a search for lower electronic states and Bader charges (95 atoms): 1,075 s on 8 vCPUs (AMD EPYC).", "the phases, bands and saddle relaxed again in r²SCAN, in our DFT code, with steps from PET-MAD, 2 runs (95 atoms): 90 to 1,940 s each on 8 vCPUs (AMD EPYC, AMD EPYC 9755).", "tighter r²SCAN relaxations of the phases in our DFT code, 2 runs (95 atoms): 37 to 235 s each on 8 vCPUs (AMD EPYC, AMD EPYC 9755).", "r²SCAN single points in our DFT code, with a search for lower electronic states (95 atoms): 420 s on 8 vCPUs (AMD EPYC).", "the phases, bands and saddle relaxed again in PBEsol, in our DFT code, with steps from PET-MAD, 2 runs (95 atoms): 58 to 1,271 s each on 8 vCPUs (AMD EPYC, AMD EPYC 9755).", "tighter PBEsol relaxations of the phases in our DFT code, 2 runs (95 atoms): 31 to 128 s each on 8 vCPUs (AMD EPYC, AMD EPYC 9755).", "PBEsol single points in our DFT code, with a search for lower electronic states (95 atoms): 117 s on 8 vCPUs (AMD EPYC).", "the phases, bands and saddle relaxed again in LDA, in our DFT code, with steps from PET-MAD, 2 runs (95 atoms): 54 to 1,343 s each on 8 vCPUs (AMD EPYC, AMD EPYC 9755).", "tighter LDA relaxations of the phases in our DFT code, 2 runs (95 atoms): 31 to 151 s each on 8 vCPUs (AMD EPYC, AMD EPYC 9755).", "LDA single points in our DFT code, with a search for lower electronic states (95 atoms): 111 s on 8 vCPUs (AMD EPYC).", "HSE06 single points in our DFT code, with a search for lower electronic states, 2 runs (95 atoms): 52 to 59 s each on one H100."]}